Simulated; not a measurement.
{"formula": "SiC", "space_group": "F-43m", "property": "sound speeds, the Debye temperature, and rough estimates of the thermal conductivity", "method": {"name": "Christoffel's equation for sound, starting from the crystal as relaxed in revPBE+D3", "program": "dft", "run_in": "revPBE+D3", "by_quantity": ["Debye temperature, longitudinal speed of sound, transverse speed of sound: revPBE+D3, from the elastic constants"], "in_general": "The elastic constants, from strained cells in the ground state's own method, give the speeds and the Debye temperature. Cahill's model gives the conductivity of a glass, and Slack's formula a rough one for the crystal, with no scattering calculated and the anharmonicity guessed from Poisson's ratio. In our test on 51 measured crystals, with r²SCAN's elastic constants, Slack's was typically off by a factor of 2.6, either way. The ground state's own program gives the stresses. Our own scripts fit the elastic constants to them, and apply the published formulas."}, "structure": {"cell": {"a": 4.333}, "sites": [["Si", "4a", 0, 0, 0], ["C", "4c", 0.25, 0.25, 0.25]], "relaxed_in": "revPBE+D3", "starting_structure": "a measured one from the Crystallography Open Database"}, "values": {"longitudinal_sound_speed_of_a_polycrystal_in_km/s": 12.13, "shear_sound_speed_of_a_polycrystal_in_km/s": 7.67, "Debye_mean_of_the_sound_speeds_in_km/s": 8.35, "highest_sound_speed_in_any_direction_in_km/s": 13.11, "lowest_sound_speed_in_any_direction_in_km/s": 6.25, "acoustic_impedance_of_a_polycrystal_in_MRayl": 39.7, "Debye_temperature_from_the_elastic_constants_in_K": 1147, "least_lattice_thermal_conductivity_at_300_K_by_Cahill's_model_in_W/(m_K)": 1.73, "lattice_thermal_conductivity_at_300_K_by_Slack's_formula_in_W/(m_K)": 335.6}, "notes_on_the_results": {"notes": ["Sound, from the elastic constants by the DFT code's revPBE+D3: in a polycrystal 12.13 km/s lengthwise and 7.67 in shear, from a bulk modulus of 225 GPa, a shear modulus of 192 GPa and a density of 3.27 g/cm³. Its acoustic impedance is 39.7 MRayl.", "The three waves' speeds in km/s are 11.00, 8.79 and 8.79 along a. Over all directions they range from 6.25 to 13.11.", "Debye temperature: 1147 K, from a mean speed of 8.35 km/s, which is over the single crystal's directions and weights the slowest waves most.", "Cahill's model gives 1.73 W/(m K) at 300 K for the conductivity that its lattice would have as a glass, which is roughly the least that it could have.", "Slack's formula gives 340 W/(m K) at 300 K, for 2 atoms in the primitive cell and a Grüneisen parameter of 1.17, which is only guessed from Poisson's ratio, 0.17. No scattering of phonons was calculated."]}, "run_times": {"this_calculation": ["revPBE+D3 relaxation in a fixed cell for the elastic constants, 2 runs (2 atoms, 10×10×10 k-mesh, 3 steps): 2 to 3 s each on 4 vCPUs (Intel Xeon)."]}}